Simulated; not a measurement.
{"material": "CdI₂ on BiI₃", "family": "stacked monolayers of unlike semiconductors", "design": {"first": "BiI3", "second": "CdI2"}, "what": "The band offsets of one monolayer on another. The barrier for an electron is the second sheet's conduction edge less the first's, and for a hole the first's valence edge less the second's. Where a sheet's two faces are of different elements, the one named last faces the other sheet. A polar sheet's free structure may be given either way up. No sheet's stability was tested. Structures are Cartesian, in Å.", "method": "The programs are VASP 6.6.1 (our patched build r9) and our DFT code, both without spin polarisation. Each free sheet is relaxed in r²SCAN+rVV10 in VASP, within its structure type, after a rough relaxation in PBEsol. Its band edges against the vacuum are from HSE06 in VASP, plus a shift by spin–orbit coupling. Its r²SCAN edges, which are given for comparison, are also VASP's, without the coupling. For BiI₃, the spin–orbit shift is the difference between HSE06's bands with and without the coupling, in our DFT code. For CdI₂, the spin–orbit shift is from r²SCAN in VASP. A slightly strained common cell gives the spacing, the binding and the dipole that joining makes, which is added to the offsets. The stack is relaxed in r²SCAN+rVV10 in VASP, with no dipole correction, and then in our DFT code, with a dipole correction, to forces of 0.03 eV/Å. Its binding and dipole are from single points in r²SCAN+rVV10 in our DFT code, with a dipole correction and without spin–orbit coupling. The common cell stands for a twisted or incommensurate stack, on which the spacing and binding depend. The sheets' mixing of states and screening of each other are left out, as are excitons, and an alloy is one ordered cell. The check against measurements used only VASP, with spin–orbit shifts from r²SCAN, so the steps in our DFT code are untested against measurement.", "check_against_measurements": {"summary": "No barrier for electrons was scored against a measurement in this family. Five between dichalcogenides of Mo, W or Pt were missed by 0.07 eV on average (Baranowski 2017, Li 2021, Catanzaro 2023, Zhao 2024, Zhang 2025). The one that was found for another sheet, from MoS₂ into BN, is converted from two measurements for holes that disagree (Xing 2020, Huberich 2026), and the calculation is 1.3 eV under their mean. The barrier for holes failed its check, mostly through doubtful measurements that it missed by up to 2.8 eV, as from WSe₂ into SnS₂ (Zribi 2019). It was 0.4 to 0.5 eV too small into BN from three dichalcogenides (Ulstrup 2019, Sushko 2020, Magorrian 2022), and 0.4 too large from MoSe₂ into PbI₂ (Xiao 2020). From WS₂ into GaS it is 0.97 eV, against 0.58 for stoichiometric GaS and 0.92 for a sulphur-poor film (Lu 2021). The least change below is a guess from those misses. No binding energy was checked.", "properties": {"barrier for electrons": {"bar": "unchecked", "least_change_taken_as_resolved": "0.6 eV"}}, "failed": {"barrier for holes": "an error in a change of 1.12 eV, against a bar of 0.35 and 1.07 for predicting no change, mostly through three doubtful measurements among nine"}}, "caution": "Some of these results are doubtful; see the notes after them.", "first": {"name": "BiI3", "formula": "BiI3", "structure_type": "a honeycomb of octahedra, like BiI₃", "edges_against_the_facing_vacuum_eV": {"r2SCAN": {"valence": -6.757, "conduction": -3.831}, "HSE06": {"valence": -7.041, "conduction": -3.775}, "HSE06_with_spin_orbit_shift": {"valence": -6.775, "conduction": -4.74}}, "edges_in_this_cell's_zone": ["0.28 Å⁻¹ from Γ", "Γ"], "gap_eV": 2.035, "least_direct_gap_eV": 2.181, "vacuum_rise_from_far_to_facing_side_eV": -0.0, "before_relaxing": {"symbols": ["I", "I", "I", "Bi", "I", "I", "Bi", "I"], "cell": [[7.455266, 0.0, 0.0], [-3.727633, 6.45645, 0.0], [0.0, 0.0, 17.396724]], "positions": [[1.242544, 2.15215, 7.0], [2.485089, 0.0, 10.396724], [4.970178, -0.0, 7.0], [0.0, 4.3043, 8.698362], [2.485089, 4.3043, 10.396724], [-2.485089, 4.3043, 7.0], [3.727633, 2.15215, 8.698362], [-1.242544, 2.15215, 10.396724]]}, "relaxed": {"symbols": ["I", "I", "I", "Bi", "I", "I", "Bi", "I"], "cell": [[7.569155, 0.0, 0.0], [-3.784578, 6.555081, 0.0], [0.0, 0.0, 17.616638]], "positions": [[1.27976, 2.216609, 7.0], [2.559519, 0.0, 10.616638], [5.009636, 0.0, 7.0], [0.0, 4.370054, 8.808319], [2.504818, 4.338472, 10.616638], [-2.504818, 4.338472, 7.0], [3.784578, 2.185027, 8.808319], [-1.27976, 2.216609, 10.616638]]}}, "second": {"name": "CdI2", "formula": "CdI2", "structure_type": "octahedra, like CdI₂", "edges_against_the_facing_vacuum_eV": {"r2SCAN": {"valence": -6.634, "conduction": -3.728}, "HSE06": {"valence": -6.962, "conduction": -3.538}, "HSE06_with_spin_orbit_shift": {"valence": -6.631, "conduction": -3.515}}, "edges_in_this_cell's_zone": ["Γ", "M"], "gap_eV": 3.116, "least_direct_gap_eV": 3.469, "vacuum_rise_from_far_to_facing_side_eV": 0.0, "before_relaxing": {"symbols": ["I", "Cd", "I"], "cell": [[4.0469, 0.0, 0.0], [-2.02345, 3.504718, 0.0], [0.0, 0.0, 17.193598]], "positions": [[0.0, 2.336479, 7.0], [0.0, 0.0, 8.596799], [2.02345, 1.168239, 10.193598]]}, "relaxed": {"symbols": ["I", "Cd", "I"], "cell": [[4.252142, 0.0, 0.0], [-2.126071, 3.682463, 0.0], [0.0, 0.0, 17.452875]], "positions": [[-0.0, 2.454975, 7.0], [-0.0, 0.0, 8.726437], [2.126071, 1.227488, 10.452875]]}}, "alignment": "type II, with electrons in BiI₃ and holes in CdI₂, 1.91 eV apart", "barriers_from_first_into_second_eV": {"electron": 1.206, "hole": -0.124}, "stack": {"principal_strains": [[0.0064, 0.0064], [-0.0063, -0.0063]], "spacing_A": 3.73, "rigid_binding_meV_per_A2": 9.38, "rise_of_second_sheet_by_the_dipole_eV": -0.02, "before_relaxing": {"symbols": ["I", "I", "I", "Bi", "I", "I", "Bi", "I", "I", "I", "I", "Bi", "I", "I", "Bi", "I", "I", "I", "I", "Bi", "I", "I", "Bi", "I", "I", "I", "I", "Bi", "I", "I", "Bi", "I", "I", "Cd", "I", "I", "Cd", "I", "I", "Cd", "I", "I", "Cd", "I", "I", "Cd", "I", "I", "Cd", "I", "I", "Cd", "I", "I", "Cd", "I", "I", "Cd", "I", "I", "Cd", "I", "I", "Cd", "I", "I", "Cd", "I", "I", "Cd", "I"], "cell": [[15.235119, 0.0, 0.0], [-7.61756, 13.194, 0.0], [0.0, 0.0, 24.741513]], "positions": [[1.287944, 2.230784, 7.0], [2.575887, 0.0, 10.616638], [5.041672, 0.0, 7.0], [0.0, 4.398, 8.808319], [2.520836, 4.366216, 10.616638], [-2.520836, 4.366216, 7.0], [3.80878, 2.199, 8.808319], [-1.287944, 2.230784, 10.616638], [-2.520836, 8.827784, 7.0], [-1.232893, 6.597, 10.616638], [1.232892, 6.597, 7.0], [-3.80878, 10.995, 8.808319], [-1.287944, 10.963216, 10.616638], [-6.329616, 10.963216, 7.0], [0.0, 8.796, 8.808319], [-5.096724, 8.827784, 10.616638], [8.905503, 2.230784, 7.0], [10.193446, 0.0, 10.616638], [12.659232, 0.0, 7.0], [7.61756, 4.398, 8.808319], [10.138396, 4.366216, 10.616638], [5.096723, 4.366216, 7.0], [11.42634, 2.199, 8.808319], [6.329615, 2.230784, 10.616638], [5.096724, 8.827784, 7.0], [6.384666, 6.597, 10.616638], [8.850452, 6.597, 7.0], [3.80878, 10.995, 8.808319], [6.329616, 10.963216, 10.616638], [1.287943, 10.963216, 7.0], [7.61756, 8.796, 8.808319], [2.520836, 8.827784, 10.616638], [10.85739, 1.523231, 17.741513], [12.615288, 3.214769, 16.015076], [10.271423, 3.891384, 14.288638], [7.927559, 4.568, 17.741513], [9.685457, 6.259539, 16.015076], [7.341593, 6.936154, 14.288638], [6.755627, 0.508308, 17.741513], [8.513525, 2.199846, 16.015076], [6.169661, 2.876461, 14.288638], [4.997729, 7.61277, 17.741513], [6.755627, 9.304308, 16.015076], [4.411762, 9.980923, 14.288638], [3.825797, 3.553077, 17.741513], [5.583695, 5.244615, 16.015076], [3.23983, 5.921231, 14.288638], [-4.963695, 12.687385, 17.741513], [4.411763, 1.184923, 16.015076], [2.067898, 1.861538, 14.288638], [2.067898, 10.657539, 17.741513], [3.825796, 12.349077, 16.015076], [1.481931, 13.025692, 14.288638], [0.895966, 6.597847, 17.741513], [2.653864, 8.289385, 16.015076], [0.309999, 8.966, 14.288638], [-0.275966, 2.538154, 17.741513], [1.481932, 4.229692, 16.015076], [-0.861933, 4.906308, 14.288638], [6.169661, 11.672462, 17.741513], [0.31, 0.17, 16.015076], [13.201254, 0.846615, 14.288638], [-2.033865, 9.642616, 17.741513], [-0.275967, 11.334154, 16.015076], [-2.619831, 12.010769, 14.288638], [12.029322, 5.582923, 17.741513], [-1.447899, 7.274462, 16.015076], [-3.791763, 7.951077, 14.288638], [9.099491, 8.627693, 17.741513], [-4.377729, 10.319231, 16.015076], [8.513525, 10.995846, 14.288638]]}, "relaxed": {"symbols": ["I", "I", "I", "Bi", "I", "I", "Bi", "I", "I", "I", "I", "Bi", "I", "I", "Bi", "I", "I", "I", "I", "Bi", "I", "I", "Bi", "I", "I", "I", "I", "Bi", "I", "I", "Bi", "I", "I", "Cd", "I", "I", "Cd", "I", "I", "Cd", "I", "I", "Cd", "I", "I", "Cd", "I", "I", "Cd", "I", "I", "Cd", "I", "I", "Cd", "I", "I", "Cd", "I", "I", "Cd", "I", "I", "Cd", "I", "I", "Cd", "I", "I", "Cd", "I"], "cell": [[15.235119, 0.0, 0.0], [-7.61756, 13.194, 0.0], [0.0, 0.0, 24.896832]], "positions": [[1.378737, 2.290911, 7.093579], [2.734792, 0.044012, 10.703809], [5.093261, -0.007633, 7.044554], [0.146152, 4.481443, 8.889524], [2.659486, 4.35312, 10.68593], [-2.330133, 4.453575, 7.040955], [3.925207, 2.216618, 8.839195], [14.033391, 2.378461, 10.69836], [-2.412506, 8.865424, 7.108609], [-1.058071, 6.681698, 10.713535], [1.385862, 6.685288, 7.108236], [-3.719229, 11.023262, 8.896305], [-1.206718, 10.980866, 10.712723], [-6.22636, 11.032994, 7.090997], [0.116648, 8.873467, 8.891884], [10.153759, 8.894042, 10.682775], [9.101321, 2.347419, 6.957181], [10.363557, 0.15757, 10.679121], [12.781771, 0.085762, 7.086676], [7.712134, 4.468327, 8.727288], [10.230342, 4.550891, 10.508463], [5.178261, 4.327197, 6.959585], [11.56323, 2.323373, 8.82794], [6.524112, 2.236599, 10.5053], [5.164345, 8.983589, 7.03976], [6.378787, 6.610247, 10.509666], [8.863748, 6.724697, 6.959754], [3.900365, 11.109529, 8.890115], [6.407176, 11.005935, 10.694776], [1.375483, 11.072096, 7.110072], [7.669747, 8.872005, 8.840903], [2.608063, 8.965816, 10.715371], [10.782632, 1.436135, 17.863766], [12.534575, 3.136279, 16.122078], [10.170634, 3.798369, 14.447604], [7.842148, 4.514071, 17.910457], [9.614997, 6.189, 16.169634], [7.295361, 6.872517, 14.42906], [6.647915, 0.432239, 17.869154], [8.411595, 2.133452, 16.191573], [6.075449, 2.84723, 14.447979], [4.908413, 7.576329, 17.847024], [6.67995, 9.254505, 16.099451], [4.340023, 9.925626, 14.357397], [3.712907, 3.500016, 17.853749], [5.50185, 5.204204, 16.169072], [3.180112, 5.889448, 14.375157], [-5.064924, 12.627224, 17.817327], [4.310205, 1.131589, 16.123388], [1.975478, 1.82343, 14.350049], [1.977797, 10.59104, 17.820854], [3.729977, 12.283809, 16.093829], [1.350941, 12.970796, 14.399057], [0.812046, 6.540467, 17.812275], [2.566783, 8.24555, 16.078125], [0.217811, 8.906874, 14.340167], [-0.358088, 2.463804, 17.819257], [1.400232, 4.176213, 16.083885], [-0.952991, 4.816913, 14.364075], [6.093141, 11.613813, 17.813947], [0.223398, 0.108422, 16.061159], [13.093204, 0.762929, 14.352554], [-2.122419, 9.578397, 17.816387], [-0.382395, 11.264831, 16.09601], [-2.725116, 11.974545, 14.368869], [-3.26818, 5.518382, 17.856294], [-1.520125, 7.202307, 16.081508], [-3.860761, 7.855931, 14.376018], [9.0286, 8.58982, 17.84379], [-4.462416, 10.253266, 16.078661], [8.447094, 10.933631, 14.336717]]}}, "notes_on_the_results": {"warnings": ["One barrier is too near zero for this method to settle the type of alignment."]}, "run_times": ["HSE06 bands of a free sheet in our DFT code, on 6×6 k-points (8 atoms): 24 s on 16 vCPUs (AMD EPYC).", "HSE06 bands of a free sheet with spin–orbit coupling in our DFT code, on 6×6 k-points (8 atoms): 1,705 s on 16 vCPUs (AMD EPYC).", "relaxation in r²SCAN+rVV10, in our DFT code (71 atoms): 162 s on 16 vCPUs (Intel Xeon).", "single point in r²SCAN+rVV10, in our DFT code, 3 runs (32 to 71 atoms): 19 to 97 s each on 16 vCPUs (AMD EPYC, Intel Xeon)."]}